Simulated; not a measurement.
{"formula": "TmHfF7", "space_group": "P2_1", "property": "orbital make-up of the electronic states", "method": {"name": "r²SCAN, with Löwdin's projections of the states", "program": "our DFT code", "known_error": "In our tests on 61 crystals, our DFT code and VASP agreed within 0.05 eV on a centre and 1 point on a share nine times in ten, but another choice of orbitals often changes a share by 10 to 60% of itself, and typically moves a centre by 0.1 eV, or by 0.3 for an early metal's d and 0.7 for a metal's p."}, "notes": ["Our DFT code projects the states on free atoms' orbitals, made orthogonal by Löwdin's method, and our own script averages over energy, so counts and shares are approximate.", "A shell's centre is the mean energy of the middle 80% of its filled states, over all its element's atoms, and its marks are the means around their 10% and 90% points. Its count includes its share of the bonds, so a formally empty shell has one too.", "What a shell has below the lowest energy that is counted, as in the 2s bands of N, O and F, is left out, so its count can be short.", "Energies are from the valence-band top, and states are counted down to −12 eV. A shell may have gaps between its marks, so its centre is a mean and needn't be a level. Weight in a distant band can pull a mark far out, and the centre too.", "The shares of the highest filled and the lowest empty state are means over any states that are degenerate with them. Those within 0.3 eV can differ, since a flatter band nearby can outweigh that state.", "The rest of the states lies in shells that aren't named, such as most elements' outer s, or in no orbital, as between the atoms. Most metals' empty p shells aren't projected on, so their neighbours' counts and shares take in part of that weight.", "The d shell of Tm is wide enough to take in part of the neighbours' states, so its weight in the filled states can be too high.", "These states are calculated without spin–orbit coupling, which would split Hf 5d.", "The remaining notes are on the crystal's structure and ground state.", "Tm is calculated as trivalent, with its 4f electrons held in the core, so their moment and levels are left out. Its PAW file is pslibrary's, regenerated with an added f projector that was set by agreement with VASP.", "Tm's empty 4f level may really lie below the conduction band, and narrow the gap.", "The gap in r²SCAN is usually too narrow, unless a real 4f level lies inside it.", "The ground state's values with spin–orbit coupling are our DFT code's without it, plus the changes that VASP finds in r²SCAN, since our DFT code can't add it with our PAW files that hold 4f electrons in the core."], "values": {"filled_shells": {"Tm 5d": {"electrons_per_atom": 0.9, "centre_eV": -2.58, "lower_mark_eV": -3.7, "upper_mark_eV": -1.3}, "Hf 5d": {"electrons_per_atom": 1.4, "centre_eV": -2.89, "lower_mark_eV": -3.8, "upper_mark_eV": -1.7}, "F 2p": {"electrons_per_atom": 5.6, "centre_eV": -1.77, "lower_mark_eV": -3.4, "upper_mark_eV": -0.5}}, "shares_within_0.3_eV_of_the_valence_band_top_percent": {"F 2p": 98, "Tm 5d": 1, "Hf 5d": 1, "the rest": 1}, "shares_within_0.3_eV_of_the_conduction_band_bottom_percent": {"Hf 5d": 76, "F 2p": 11, "Tm 5d": 9, "the rest": 4}, "shares_of_the_highest_filled_state_percent": {"F 2p": 99}, "shares_of_the_lowest_empty_state_percent": {"Hf 5d": 71, "Tm 5d": 20, "F 2p": 6, "the rest": 2}}, "structure": {"cell": {"a": 5.931, "b": 5.696, "c": 8.101, "beta": 103.18}, "sites": [["Tm", "2a", 0.151, 0, 0.187], ["Hf", "2a", 0.3172, 0.9939, 0.7264], ["F", "2a", 0.0296, 0.284, 0.0141], ["F", "2a", 0.07, 0.2378, 0.7077], ["F", "2a", 0.0975, 0.7221, 0.7091], ["F", "2a", 0.2673, -0.0016, 0.4745], ["F", "2a", 0.3646, 0.9934, 0.9783], ["F", "2a", 0.4321, 0.2546, 0.2629], ["F", "2a", 0.4271, 0.7318, 0.2541]], "relaxed_in": "r²SCAN", "starting_structure": "a calculated one from the Materials Project"}, "ground_state": {"method": "r²SCAN", "program": "our DFT code", "energy_above_hull_meV_per_atom": 12, "magnetic_order_without_4f_moments": "none"}, "run_times": {"this_property": ["Our DFT code, r²SCAN single point with density of states (18 atoms, 100 k-points, 700-point k-mesh for the density of states): 96 s on 16 vCPUs (Intel Xeon)."]}}